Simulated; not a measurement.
{"material": "amorphous SiO₂/largely crystalline HfO₂ with an oxide layer of 75% Lu and 25% Ho", "family": "dipole layers between amorphous silica and largely crystalline hafnia", "design": {"dopant": "Ho", "codopant": "Lu", "share": 75}, "added_cations_1e14_per_cm2": {"Ho": 1.81, "Lu": 5.44}, "method": "Learned potentials made this structure. NEP89 quenched the two films, and PET-MAD relaxed them, and then, with every mass set to 25 u, melted the middle of the stack at 5000 K, held it at 3200 K for 4.5 ps, cooled it to 1400 K in 9 ps and then to 100 K, and relaxed it. r²SCAN in our DFT code at 500 eV (PAW, Γ point, dipole correction) then relaxed it for up to 12 steps, towards 0.12 eV/Å. Atoms tagged 0 stayed where the potentials put them, and those tagged 2 moved as one body. The undoped stacks' and crystalline oxides' values were calculated beforehand in our DFT code, with the same PAW files. A threshold shift is the vacuum step of a blank, which is the same stack with a layer of HfO₂, less this stack's. The learned potential is poor for open 4f shells, so it melted Y in place of Ho, and only the DFT relaxation tells the two apart. There Ho is trivalent, with its 4f electrons held in the core, so their levels are left out of the gap.", "check_against_measurements": "This method missed its check: for six elements, differences between mean shifts were 0.32 V off, where 0.25 was allowed and predicting no change gives 0.44. That supports a large change's direction, and not its size. The other quantities are unchecked. No measured shift was compared for Ho. No measured shift was compared for Lu.", "limits": "There is no silicon channel, gate metal or fixed charge, and the layer was put at the interface by hand. The potentials have no explicit long-range electrostatics. PET-MAD's energies favour large dipoles more than r²SCAN's do, so it probably exaggerates differences between layers. The slab's free faces can set its gap. The melt's height is fixed by an assumed volume for each oxide, which the added thickness mostly repeats.", "note": "This is one small glass. Its step scatters from glass to glass by 0.6 to 1.2 V, depending on the layer, so only the mean of many is a prediction. A state's shares are as our DFT code divides it among the atoms, and another division would give other shares.", "caution": "Some of these results are doubtful; see the notes after them.", "zero_of_the_shifts": "The blank only adds HfO₂ to HfO₂, which should shift nothing, yet its vacuum step lies 0.26 ± 0.05 V from that of the stack with no layer, for an unknown cause. So the zero of these shifts is unsure by about that much, and those from the blank were mostly more negative than the measured ones. This layer's mean shift is negative from the blank and positive from the stack with no layer, so the calculation doesn't show which way it moves a threshold.", "threshold_shift_of_all_cells_V": {"mean": -0.136, "standard_error": 0.077, "cells": 128, "mean_from_the_stack_with_no_layer": 0.129}, "r2SCAN": {"vacuum_step_hafnia_less_silica_eV": -1.166, "slab_gap_eV": 4.228, "highest_filled_state_shares": {"O": 0.94, "Si": 0.0, "Hf": 0.02, "Lu": 0.02, "Ho": 0.01}, "lowest_empty_state_shares": {"O": 0.4, "Si": 0.0, "Hf": 0.6, "Lu": 0.0, "Ho": 0.0}, "threshold_shift_V": -0.404, "largest_force_left_eV_per_angstrom": 0.104, "dopants": {"Ho": {"effective_coordination_number": 5.92, "oxygen_bond_angstrom": 2.324, "share_of_its_oxygens_on_Si": 0.58, "share_of_its_oxygens_on_Hf": 0.42}, "Lu": {"effective_coordination_number": 5.39, "oxygen_bond_angstrom": 2.211, "share_of_its_oxygens_on_Si": 0.46, "share_of_its_oxygens_on_Hf": 0.61}}, "Si_O_Si_bridges": 42, "oxygens_on_one_Si": 12, "O_O_bonds": 0}, "structure_from_the_learned_potentials": {"cell_angstrom": [10.5, 10.5, 29.0], "elements": "O Si Si O O Si Si O O Si O O O O O O Si Si O O O O O Si O O O O O Si O O Si Si Si O O O O O Si O Si O O Si O Si O O O O O O Si Si Si O Si O Si O O O O O Si Si Si O O O O O O O Hf O O Hf Hf O Hf O Hf O O Hf O O O Hf O O Hf O Hf O O Hf O O O O Hf O O O Hf Hf O O O Hf O Hf O Hf O O O Hf O Hf O Hf O O O Hf O O Hf O O Hf O Hf O O O Hf O O Lu O Lu O O Ho Lu O O O O O Lu O O O Ho Lu Lu O", "tags": "01110110100100100000110011110000010110001101001101000110001101001101100012212112121121211212222111121122221221122221211121122112121112212211212211111111111111111111", "positions_angstrom": [[3.617, 1.126, 7.418], [10.328, 0.62, 11.773], [4.972, 6.069, 12.788], [7.654, 0.946, 10.039], [2.63, 7.328, 5.591], [0.432, 2.823, 13.981], [3.714, 0.901, 11.264], [6.095, 4.151, 5.828], [8.338, 6.487, 16.187], [1.507, 3.139, 6.214], [9.418, 0.23, 6.045], [9.443, 5.886, 11.159], [2.141, 4.634, 5.975], [0.182, 6.115, 6.037], [5.775, 4.636, 12.787], [10.441, 2.784, 5.882], [6.279, 2.517, 6.018], [1.749, 6.162, 6.367], [7.219, 9.412, 6.896], [8.988, 1.961, 7.968], [5.02, 6.912, 11.374], [3.43, 9.78, 11.506], [2.459, 2.173, 5.317], [8.832, 9.543, 6.998], [5.382, 0.721, 11.2], [1.932, 8.167, 10.056], [8.487, 8.248, 10.856], [1.792, 7.771, 12.656], [9.32, 8.074, 6.601], [2.61, 7.685, 8.687], [4.846, 8.746, 6.358], [6.202, 2.205, 7.617], [6.778, 5.261, 6.818], [8.294, 8.897, 12.366], [9.443, 6.507, 6.973], [10.147, 1.252, 10.287], [3.445, 5.588, 13.143], [1.699, 2.822, 7.809], [9.465, 6.393, 8.604], [7.808, 2.2, 5.566], [6.584, 3.409, 13.563], [6.996, 6.394, 9.94], [3.26, 8.761, 6.134], [0.001, 4.335, 13.574], [5.09, 1.649, 5.302], [9.194, 1.832, 6.343], [3.036, 1.535, 9.921], [2.056, 8.88, 11.504], [9.324, 9.931, 8.496], [0.281, 1.781, 12.764], [3.969, 6.852, 9.0], [2.619, 8.9, 7.612], [6.53, 4.688, 8.318], [0.933, 9.995, 11.632], [6.636, 1.737, 10.991], [3.077, 2.262, 8.445], [6.088, 8.315, 7.264], [6.265, 6.781, 6.774], [8.612, 6.716, 10.088], [9.025, 10.363, 12.358], [3.602, 1.123, 5.787], [9.144, 0.959, 17.919], [8.343, 5.433, 6.474], [1.749, 6.509, 7.975], [6.853, 9.273, 13.081], [7.125, 2.282, 12.444], [5.746, 3.326, 8.695], [9.034, 0.89, 9.186], [5.483, 7.072, 9.809], [5.972, 8.356, 8.897], [3.092, 10.142, 5.284], [4.138, 3.494, 8.545], [6.623, 9.65, 20.027], [0.272, 7.851, 21.692], [0.32, 9.602, 23.647], [9.473, 2.663, 19.823], [1.686, 9.6, 22.172], [6.745, 4.338, 18.082], [9.28, 4.239, 17.736], [6.935, 2.594, 22.191], [0.197, 7.824, 19.601], [5.524, 0.848, 21.702], [8.021, 2.651, 18.467], [5.855, 9.806, 15.792], [9.527, 4.345, 23.283], [4.185, 5.875, 18.991], [8.379, 9.598, 23.712], [0.197, 4.39, 19.516], [1.44, 6.099, 20.047], [8.046, 4.344, 21.904], [1.021, 7.217, 17.75], [6.935, 6.095, 22.19], [3.122, 9.598, 23.707], [8.381, 6.098, 23.712], [1.686, 2.6, 22.17], [0.419, 6.428, 15.06], [5.432, 4.386, 19.6], [3.574, 9.576, 14.646], [6.715, 0.981, 18.108], [6.938, 9.596, 22.186], [1.332, 9.545, 20.029], [3.54, 7.849, 16.872], [5.565, 2.594, 23.663], [5.52, 4.343, 21.704], [1.685, 6.1, 22.172], [2.801, 7.851, 21.888], [9.315, 9.682, 19.744], [8.05, 7.846, 21.899], [9.525, 7.847, 23.282], [7.951, 6.157, 18.258], [9.213, 7.896, 18.161], [5.521, 7.839, 21.704], [8.38, 2.594, 23.716], [9.527, 0.847, 23.281], [5.566, 6.092, 23.663], [4.045, 9.852, 16.601], [0.27, 4.349, 21.691], [5.392, 0.84, 19.56], [4.325, 9.843, 18.773], [9.404, 5.972, 19.686], [0.322, 2.6, 23.648], [2.55, 2.387, 18.137], [6.717, 2.65, 20.083], [4.268, 4.348, 23.285], [5.565, 9.596, 23.653], [2.715, 6.077, 17.616], [9.914, 2.401, 15.212], [2.804, 0.848, 21.886], [6.707, 7.878, 17.958], [4.268, 7.847, 23.285], [5.447, 2.555, 14.382], [3.253, 5.302, 15.896], [0.079, 0.774, 19.598], [2.8, 4.352, 21.888], [0.321, 6.098, 23.649], [7.937, 9.638, 18.245], [0.274, 0.854, 21.69], [4.27, 0.847, 23.283], [3.632, 1.319, 16.841], [1.514, 2.511, 20.001], [8.052, 0.846, 21.896], [10.189, 7.84, 16.256], [3.123, 2.599, 23.699], [3.123, 6.101, 23.704], [5.23, 7.907, 19.48], [0.885, 9.282, 15.745], [3.598, 3.749, 14.314], [8.678, 9.418, 16.204], [8.92, 7.845, 13.491], [2.987, 7.4, 14.624], [7.054, 8.142, 15.033], [5.341, 7.045, 14.05], [4.244, 2.646, 19.274], [1.148, 0.994, 17.867], [6.639, 6.087, 20.014], [1.686, 4.227, 17.988], [9.36, 4.633, 15.504], [7.678, 4.057, 14.493], [3.558, 1.68, 12.64], [1.872, 2.764, 14.674], [5.179, 0.283, 13.727], [10.327, 0.54, 16.159], [0.024, 6.398, 12.857], [6.102, 3.036, 10.216]]}, "structure_after_r2SCAN": {"cell_angstrom": [10.5, 10.5, 29.0], "elements": "O Si Si O O Si Si O O Si O O O O O O Si Si O O O O O Si O O O O O Si O O Si Si Si O O O O O Si O Si O O Si O Si O O O O O O Si Si Si O Si O Si O O O O O Si Si Si O O O O O O O Hf O O Hf Hf O Hf O Hf O O Hf O O O Hf O O Hf O Hf O O Hf O O O O Hf O O O Hf Hf O O O Hf O Hf O Hf O O O Hf O Hf O Hf O O O Hf O O Hf O O Hf O Hf O O O Hf O O Lu O Lu O O Ho Lu O O O O O Lu O O O Ho Lu Lu O", "tags": "01110110100100100000110011110000010110001101001101000110001101001101100012212112121121211212222111121122221221122221211121122112121112212211212211111111111111111111", "positions_angstrom": [[3.617, 1.126, 7.418], [10.287, 0.466, 11.782], [4.888, 5.782, 12.611], [7.576, 0.808, 9.922], [2.63, 7.328, 5.591], [0.576, 2.667, 13.882], [3.661, 0.93, 11.248], [6.095, 4.151, 5.828], [8.261, 6.324, 15.644], [1.507, 3.139, 6.214], [9.418, 0.23, 6.045], [9.359, 5.702, 11.08], [2.141, 4.634, 5.975], [0.182, 6.115, 6.037], [5.691, 4.355, 12.624], [10.441, 2.784, 5.882], [6.279, 2.517, 6.018], [1.749, 6.162, 6.367], [7.219, 9.412, 6.896], [8.988, 1.961, 7.968], [4.987, 6.731, 11.292], [3.319, 9.834, 11.447], [2.459, 2.173, 5.317], [8.832, 9.543, 6.998], [5.324, 0.698, 11.193], [1.891, 8.144, 10.008], [8.575, 8.17, 10.823], [1.922, 7.614, 12.492], [9.32, 8.074, 6.601], [2.61, 7.685, 8.687], [4.846, 8.746, 6.358], [6.202, 2.205, 7.617], [6.778, 5.261, 6.818], [8.382, 8.743, 12.359], [9.443, 6.507, 6.973], [10.051, 1.232, 10.37], [3.363, 5.272, 12.916], [1.699, 2.822, 7.809], [9.465, 6.393, 8.604], [7.808, 2.2, 5.566], [6.648, 3.217, 13.381], [6.995, 6.393, 9.9], [3.26, 8.761, 6.134], [0.303, 4.09, 13.206], [5.09, 1.649, 5.302], [9.194, 1.832, 6.343], [2.992, 1.566, 9.918], [2.037, 8.83, 11.455], [9.324, 9.931, 8.496], [0.509, 1.406, 12.869], [3.969, 6.852, 9.0], [2.619, 8.9, 7.612], [6.53, 4.688, 8.318], [0.738, 9.73, 11.537], [6.626, 1.634, 10.9], [3.077, 2.262, 8.445], [6.088, 8.315, 7.264], [6.265, 6.781, 6.774], [8.609, 6.658, 10.058], [8.968, 10.294, 12.437], [3.602, 1.123, 5.787], [8.969, 0.818, 17.299], [8.343, 5.433, 6.474], [1.749, 6.509, 7.975], [6.874, 8.972, 12.982], [7.27, 2.139, 12.286], [5.746, 3.326, 8.695], [9.012, 0.874, 9.178], [5.486, 7.04, 9.768], [5.972, 8.356, 8.897], [3.092, 10.142, 5.284], [4.138, 3.494, 8.545], [6.441, 9.524, 19.321], [0.111, 7.727, 20.995], [0.16, 9.478, 22.949], [9.254, 2.51, 19.183], [1.526, 9.477, 21.474], [6.542, 4.212, 17.419], [9.059, 4.179, 17.232], [6.774, 2.47, 21.493], [-0.015, 7.756, 18.926], [5.363, 0.725, 21.004], [7.807, 2.521, 17.815], [5.613, 9.628, 15.566], [9.366, 4.221, 22.585], [3.967, 5.772, 18.585], [8.218, 9.474, 23.015], [-0.034, 4.232, 18.884], [1.315, 5.958, 19.326], [7.886, 4.22, 21.206], [0.821, 7.173, 17.142], [6.774, 5.971, 21.493], [2.961, 9.475, 23.009], [8.22, 5.974, 23.015], [1.525, 2.476, 21.472], [0.52, 6.225, 14.679], [5.219, 4.245, 18.918], [3.524, 9.277, 14.209], [6.528, 0.887, 17.471], [6.778, 9.472, 21.488], [1.179, 9.45, 19.337], [3.384, 7.659, 16.57], [5.404, 2.47, 22.965], [5.359, 4.22, 21.006], [1.524, 5.977, 21.474], [2.64, 7.727, 21.19], [9.164, 9.581, 19.121], [7.889, 7.722, 21.201], [9.364, 7.723, 22.584], [7.81, 6.002, 17.703], [8.996, 7.809, 17.527], [5.36, 7.716, 21.006], [8.219, 2.47, 23.018], [9.366, 0.724, 22.584], [5.405, 5.968, 22.965], [3.695, 9.683, 16.165], [0.109, 4.225, 20.993], [5.153, 0.783, 18.875], [4.073, 9.743, 18.257], [9.26, 5.908, 19.114], [0.162, 2.476, 22.95], [2.301, 2.329, 17.223], [6.507, 2.529, 19.407], [4.108, 4.224, 22.587], [5.404, 9.472, 22.956], [2.433, 5.921, 17.308], [9.854, 2.405, 14.934], [2.643, 0.724, 21.188], [6.518, 7.686, 17.241], [4.108, 7.723, 22.587], [5.596, 2.297, 14.225], [3.254, 5.032, 15.698], [-0.043, 0.673, 18.904], [2.639, 4.229, 21.191], [0.16, 5.974, 22.951], [7.756, 9.552, 17.663], [0.114, 0.73, 20.993], [4.109, 0.723, 22.585], [3.6, 1.19, 16.195], [1.332, 2.399, 19.248], [7.891, 0.723, 21.198], [10.016, 7.744, 15.58], [2.962, 2.475, 23.001], [2.962, 5.977, 23.006], [5.013, 7.77, 18.778], [0.762, 9.194, 15.233], [3.686, 3.436, 14.129], [8.463, 9.304, 15.605], [9.222, 7.733, 13.353], [2.972, 7.065, 14.396], [6.778, 7.854, 14.946], [5.214, 6.72, 13.902], [4.016, 2.575, 18.484], [1.004, 0.851, 17.134], [6.485, 5.96, 19.343], [1.297, 4.149, 17.305], [9.457, 4.569, 15.12], [7.737, 3.985, 14.193], [3.484, 1.729, 12.61], [1.87, 2.626, 14.858], [5.218, 0.029, 13.598], [10.041, 0.358, 15.487], [0.254, 6.168, 12.522], [6.096, 2.969, 10.194]]}, "notes_on_the_results": {"known_limit": "Where our DFT code holds a lanthanide's 4f shell in the core, it uses pslibrary's PAW files with an added f projector. That projector was set by agreement with VASP, so a repeat in VASP isn't wholly independent. "}, "run_times": ["melt and quench of 2 cells with the learned potential PET-MAD, 64 runs (164 atoms): 2,231 to 6,120 s each on 4 vCPUs (AMD EPYC, Intel Xeon).", "r²SCAN relaxation in our DFT code, 128 runs (164 atoms): 119 to 1,340 s each on 16 vCPUs (AMD EPYC, Intel Xeon).", "HSE06 single point in our DFT code, 4 runs (164 atoms): 562 to 1,025 s each on 16 vCPUs (AMD EPYC, Intel Xeon)."]}